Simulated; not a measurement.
{"formula": "Mg2Ag3Ga", "space_group": "Cmmm", "property": "orbital make-up of the electronic states", "method": {"name": "r²SCAN, with Löwdin's projections of the states", "program": "our DFT code", "known_error": "In our tests on 61 crystals, our DFT code and VASP agreed within 0.05 eV on a centre and 1 point on a share nine times in ten, but another choice of orbitals often changes a share by 10 to 60% of itself, and typically moves a centre by 0.1 eV, or by 0.3 for an early metal's d and 0.7 for a metal's p."}, "notes": ["Our DFT code projects the states on free atoms' orbitals, made orthogonal by Löwdin's method, and our own script averages over energy, so counts and shares are approximate.", "A shell's centre is the mean energy of the middle 80% of its filled states, over all its element's atoms, and its marks are the means around their 10% and 90% points. Its count includes its share of the bonds, so a formally empty shell has one too.", "Energies are from the Fermi level, and states are counted down to −12 eV, or −17 for Ga 4s and Ga 4p. A shell may have gaps between its marks, so its centre is a mean and needn't be a level. Weight in a distant band can pull a mark far out, and the centre too.", "Densities of states are of both spins, and are converged to about 5%, except beside narrow peaks and in dips. Those at the Fermi level are averaged over about 0.1 eV, so beside a steep edge they take in its tail."], "caution": "Some of these results are doubtful; see the notes after them.", "structure": {"cell": {"a": 4.391, "b": 13.142, "c": 3.624}, "sites": [["Mg", "4i", 0, 0.3366, 0], ["Ag", "2c", 0.5, 0, 0.5], ["Ag", "4j", 0, 0.1656, 0.5], ["Ga", "2a", 0, 0, 0]], "relaxed_in": "r²SCAN", "starting_structure": "a calculated one from the Alexandria database"}, "values": {"filled_shells": {"Ag 4d": {"electrons_per_atom": 9.8, "centre_eV": -5.54, "lower_mark_eV": -6.3, "upper_mark_eV": -4.6}, "Ga 4s": {"electrons_per_atom": 1.5, "centre_eV": -6.42, "lower_mark_eV": -8.9, "upper_mark_eV": -1.6}, "Ga 4p": {"electrons_per_atom": 3.0, "centre_eV": -3.17, "lower_mark_eV": -6.6, "upper_mark_eV": -0.6}}, "states_at_the_fermi_level_per_eV_per_atom": 0.23, "mean_states_per_eV_per_atom_in_ranges_from_the_fermi_level": {"−1.5 to 0 eV": 0.28, "−0.3 to 0 eV": 0.25, "0 to 0.3 eV": 0.21, "0 to 1.5 eV": 0.27}, "shares_at_the_fermi_level_percent": {"Ga 4p": 33, "Ag 4d": 7, "Ga 4s": 6, "the rest": 54}, "states_at_the_fermi_level_per_eV_per_atom_of_its_element": {"Ag 4d": 0.033, "Ga 4s": 0.083, "Ga 4p": 0.44}}, "ground_state": {"method": "r²SCAN", "program": "our DFT code", "energy_above_hull_meV_per_atom": 26, "magnetic_order": "none"}, "notes_on_the_results": {"notes": ["Within 1.5 eV of the Fermi level the density of states, per eV and atom and averaged over about 0.1 eV, is highest (0.33) at the lower end of that range. Within 1.5 eV of the Fermi level it is lowest (0.20) at +0.20 eV.", "The rest of the states lies in shells that aren't named, such as most elements' outer s, or in no orbital, as between the atoms. At the Fermi level it is so large that the named shells are a poor description. Most metals' empty p shells aren't projected on, so their neighbours' counts and shares take in part of that weight."]}, "run_times": {"this_property": ["Our DFT code, r²SCAN single point with density of states (6 atoms, 810 k-points, 4,608-point k-mesh for the density of states): 17 s on 16 vCPUs (AMD EPYC)."]}}